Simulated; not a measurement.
{"formula": "La3AlGe", "space_group": "C2/m", "property": "orbital make-up of the electronic states", "method": {"name": "r²SCAN, with Löwdin's projections of the states", "program": "our DFT code", "known_error": "In our tests on 61 crystals, our DFT code and VASP agreed within 0.05 eV on a centre and 1 point on a share nine times in ten, but another choice of orbitals often changes a share by 10 to 60% of itself, and typically moves a centre by 0.1 eV, or by 0.3 for an early metal's d and 0.7 for a metal's p."}, "notes": ["Our DFT code projects the states on free atoms' orbitals, made orthogonal by Löwdin's method, and our own script averages over energy, so counts and shares are approximate.", "A shell's centre is the mean energy of the middle 80% of its filled states, over all its element's atoms, and its marks are the means around their 10% and 90% points. Its count includes its share of the bonds, so a formally empty shell has one too.", "Energies are from the Fermi level, and states are counted down to −12 eV, or −17 for La 5d, Al 3p, Ge 4s and Ge 4p. A shell may have gaps between its marks, so its centre is a mean and needn't be a level. Weight in a distant band can pull a mark far out, and the centre too.", "Densities of states are of both spins, and are converged to about 5%, except beside narrow peaks and in dips. Those at the Fermi level are averaged over about 0.1 eV, so beside a steep edge they take in its tail.", "The rest of the states lies in shells that aren't named, such as most elements' outer s, or in no orbital, as between the atoms. Most metals' empty p shells aren't projected on, so their neighbours' counts and shares take in part of that weight.", "The d shell of La is wide enough to take in part of the neighbours' states, so its weight in the filled states and at the Fermi level can be too high.", "The f shell of La is empty in the free atom, so its count is mixed in from other states, and its weight in the filled states and at the Fermi level depends much on the projection."], "caution": "The crystal's structure or ground state is in some doubt; see the notes after the results.", "values": {"filled_shells": {"La 5d": {"electrons_per_atom": 2.2, "centre_eV": -1.4, "lower_mark_eV": -4.7, "upper_mark_eV": -0.3}, "La 4f": {"electrons_per_atom": 0.1, "centre_eV": -1.03, "lower_mark_eV": -3.1, "upper_mark_eV": -0.3}, "Al 3p": {"electrons_per_atom": 2.1, "centre_eV": -1.58, "lower_mark_eV": -4.6, "upper_mark_eV": -0.5}, "Ge 4s": {"electrons_per_atom": 1.4, "centre_eV": -7.78, "lower_mark_eV": -8.1, "upper_mark_eV": -7.4}, "Ge 4p": {"electrons_per_atom": 2.9, "centre_eV": -1.62, "lower_mark_eV": -2.5, "upper_mark_eV": -0.7}}, "states_at_the_fermi_level_per_eV_per_atom": 0.5, "mean_states_per_eV_per_atom_in_ranges_from_the_fermi_level": {"−1.5 to 0 eV": 0.99, "−0.3 to 0 eV": 0.5, "0 to 0.3 eV": 0.88, "0 to 1.5 eV": 1.07}, "shares_at_the_fermi_level_percent": {"La 5d": 71, "Al 3p": 8, "La 4f": 7, "Ge 4p": 6, "the rest": 8}, "states_at_the_fermi_level_per_eV_per_atom_of_its_element": {"La 5d": 0.59, "La 4f": 0.056, "Al 3p": 0.19, "Ge 4s": 0.009, "Ge 4p": 0.16}}, "structure": {"cell": {"a": 16.314, "b": 4.249, "c": 8.833, "beta": 94.77}, "sites": [["La", "4i", 0.0467, 0, 0.1649], ["La", "4i", 0.2356, 0, 0.8226], ["La", "4i", 0.4077, 0, 0.4288], ["Al", "4i", 0.2119, 0, 0.4332], ["Ge", "4i", 0.3919, 0, 0.071]], "relaxed_in": "r²SCAN", "starting_structure": "a calculated one from the Alexandria database"}, "ground_state": {"method": "r²SCAN", "program": "our DFT code", "energy_above_hull_meV_per_atom": 79, "magnetic_order": "ferromagnetic", "kind_of_order_is_decided_in_this_method": false}, "notes_on_the_results": {"notes": ["Within 1.5 eV of the Fermi level the density of states, per eV and atom and averaged over about 0.1 eV, is highest (1.84) at the upper end of that range. Within 1.5 eV of the Fermi level it is lowest (0.44) at −0.10 eV.", "The remaining notes are on the crystal's structure and ground state.", "Another structure of this formula, one from Alexandria in space group Fmmm, lies 36 meV per atom below the crystal.", "The magnetic order is undecided, since the lowest states are too close to rank with confidence. DFT often gives a metal weak moments that the real one lacks, so this one's may not be real."]}, "run_times": {"this_property": ["Our DFT code, r²SCAN single point with density of states (10 atoms, 324 k-points, 2,048-point k-mesh for the density of states, spin-polarised): 1.7 min on 16 vCPUs (AMD EPYC)."]}}